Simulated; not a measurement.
{"formula": "B8O", "space_group": "Cm", "property": "electronic permittivity and Born charges", "method": {"name": "HSE06 perturbation theory, with the ions held, on the structure from r²SCAN", "program": "dft", "known_error": "In our tests of HSE06 on 19 crystals without moments, the electronic permittivity was typically 2% from the measured one, and at worst 35% too low."}, "notes": ["Those differ slightly, which adds to the error of any difference between the runs, and can by itself fail a check.", "The indices and the reflectance, at normal incidence, hold well below the gap and above the vibrations, and the polarisability is by Clausius and Mossotti's relation. A single permittivity is a mean over directions, and the single index and the reflectance follow from the mean electronic permittivity. The principal indices are listed lowest first, and the birefringence is their spread.", "Tensors have x along a and y in the plane of a and b, and a Born tensor is that of the atom at its site's listed position, with a row for each direction of the field. An element's sites are numbered in the structure's order.", "The structure's stability wasn't tested in HSE06.", "The remaining notes are on the crystal's structure and ground state.", "The gap in r²SCAN is typically 20 to 30% too narrow, by our tests."], "caution": "Some of these results are doubtful; see the notes after them.", "structure": {"cell": {"a": 8.77, "b": 5.301, "c": 9.117, "beta": 110.2}, "sites": [["B", "2a", 0, 0, 0], ["B", "2a", 0.0739, 0, 0.655], ["B", "2a", 0.2031, 0, 0.9864], ["B", "2a", 0.3724, 0, 0.1438], ["B", "2a", 0.4973, 0, 0.4758], ["B", "2a", 0.5792, 0, 0.1527], ["B", "2a", 0.7053, 0, 0.4829], ["B", "2a", 0.8664, 0, 0.6534], ["B", "4b", 0.0023, 0.2204, 0.2065], ["B", "4b", 0.0751, 0.2609, 0.9216], ["B", "4b", 0.0768, 0.2349, 0.4134], ["B", "4b", 0.2022, 0.1659, 0.8186], ["B", "4b", 0.2068, 0.3305, 0.3138], ["B", "4b", 0.3672, 0.3344, 0.8245], ["B", "4b", 0.3714, 0.1698, 0.3094], ["B", "4b", 0.4949, 0.2373, 0.7179], ["O", "2a", 0.1029, 0, 0.5047], ["O", "2a", 0.4654, 0, 0.6264], ["O", "2a", 0.6107, 0, 0.0067]], "relaxed_in": "r²SCAN", "starting_structure": "a calculated one from the Materials Project"}, "values": {"electronic_permittivity": 6.07, "refractive_index": 2.46, "principal_refractive_indices": [2.449, 2.467, 2.475], "birefringence": 0.026, "reflectance_below_the_gap": 0.179, "electronic_polarisability_Å3_per_formula_unit": 9.94, "electronic_permittivity_tensor": [[6.08, 0, 0.03], [0, 6.13, 0], [0.03, 0, 6.01]], "born_charges_e": [{"site": "B1", "mean": -0.04, "tensor": [[0.06, 0, -0.09], [0, -0.7, 0], [-0.21, 0, 0.52]]}, {"site": "B2", "mean": 0.84, "tensor": [[0.62, 0, -0.48], [0, 0.07, 0], [-0.76, 0, 1.83]]}, {"site": "B3", "mean": -0.16, "tensor": [[-0.21, 0, 0.23], [0, -0.32, 0], [0.07, 0, 0.04]]}, {"site": "B4", "mean": -0.11, "tensor": [[-0.13, 0, 0.25], [0, -0.28, 0], [0.06, 0, 0.1]]}, {"site": "B5", "mean": 0.77, "tensor": [[0.55, 0, -0.56], [0, -0.02, 0], [-0.91, 0, 1.77]]}, {"site": "B6", "mean": 0.66, "tensor": [[0.5, 0, -0.38], [0, 0.24, 0], [-0.54, 0, 1.25]]}, {"site": "B7", "mean": -0.12, "tensor": [[-0.32, 0, 0.11], [0, -0.27, 0], [0.26, 0, 0.23]]}, {"site": "B8", "mean": -0.13, "tensor": [[-0.24, 0, 0.07], [0, -0.39, 0], [0.13, 0, 0.24]]}, {"site": "B9", "mean": 0.32, "tensor": [[0.03, -0.31, -0.06], [-0.23, 0.84, 0.84], [-0.02, 0.51, 0.11]]}, {"site": "B10", "mean": 0.75, "tensor": [[0.35, -0.14, -0.01], [0.05, 1.55, 0.87], [-0.11, 0.42, 0.36]]}, {"site": "B11", "mean": 0.77, "tensor": [[0.31, 0.37, -0.17], [0.16, 1.26, -0.64], [0.1, -0.89, 0.75]]}, {"site": "B12", "mean": -0.14, "tensor": [[-0.08, 0.23, -0.03], [0.3, -0.05, -0.02], [-0.08, -0.01, -0.29]]}, {"site": "B13", "mean": -0.17, "tensor": [[-0.02, -0.25, -0.09], [-0.16, -0.18, 0.01], [-0.07, 0.03, -0.31]]}, {"site": "B14", "mean": -0.07, "tensor": [[-0.03, 0.26, -0.09], [0.37, 0.02, -0.04], [0.14, -0.06, -0.19]]}, {"site": "B15", "mean": -0.11, "tensor": [[0.05, -0.29, 0], [-0.12, -0.08, 0.15], [-0.13, 0.11, -0.29]]}, {"site": "B16", "mean": 0.73, "tensor": [[0.26, -0.29, -0.15], [-0.03, 1.4, 0.8], [0.08, 0.82, 0.52]]}, {"site": "O1", "mean": -2.01, "tensor": [[-0.82, 0, 0.77], [0, -2.57, 0], [0.74, 0, -2.63]]}, {"site": "O2", "mean": -2.02, "tensor": [[-0.89, 0, 0.75], [0, -2.56, 0], [0.76, 0, -2.6]]}, {"site": "O3", "mean": -1.87, "tensor": [[-0.84, 0, 0.55], [0, -2.72, 0], [0.57, 0, -2.05]]}]}, "ground_state": {"method": "r²SCAN", "program": "dft", "energy_above_hull_meV_per_atom": 20, "magnetic_order": "none"}, "notes_on_the_results": {"notes": ["The field's k-mesh was a little too coarse. So HSE06's response is corrected by two thirds of the change that r²SCAN shows from that mesh to a converged one, since HSE06's electronic permittivity changed by about that share in our tests. Uncorrected, the mean electronic permittivity is 5.99."]}, "run_times": {"this_property": ["HSE06 single point (27 atoms, 24 k-points): 17 s on 16 vCPUs (AMD EPYC).", "HSE06 DFPT permittivity and Born charges with their ground state (27 atoms, 24 k-points): 11 min on 16 vCPUs (AMD EPYC).", "r²SCAN DFPT permittivity and Born charges with their ground state (27 atoms, 24 k-points): 33 s on 16 vCPUs (AMD EPYC).", "r²SCAN DFPT permittivity and Born charges with their ground state (27 atoms, 75 k-points, further k-points of its own for the field's response): 45 s on 4 vCPUs (Intel Xeon 6975P-C).", "Together these used 3.1 vCPU-hours."]}}